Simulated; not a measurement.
{"formula": "Ba2ZnWO6", "space_group": "Fm-3m", "property": "the gap in a hybrid whose exact exchange follows the crystal's screening at every distance", "method": {"name": "a range-separated dielectric-dependent hybrid, starting from the crystal as relaxed in r²SCAN", "program": "dft", "run_in": "DD-RSH-CAM with spin–orbit coupling", "in_general": "DD-RSH-CAM (Chen et al., 2018, Phys. Rev. Materials 2, 073803) has full exact exchange at short range, and at long range a share 1/ε∞, by r²SCAN. Elements beyond Ni bring spin–orbit coupling, except beside some lanthanides. Zero-point motion is omitted. On 37 semiconductors without O or Cu, at measured cells, its mean error was 0.16 eV, and plain HSE06's 0.22. Many oxides' gaps are 0.5 to 1 eV too wide. The DFT code gives the permittivity, the screening and the levels. Our own scripts fit the range, and find the band edges, taking levels between the k-mesh's points from a like hybrid of shorter range.", "caveats": ["Where a band edge is made of d levels whose shell isn't full, DD-RSH-CAM's gap can be far too wide: by 1 to 3 eV in the monoxides from MnO to NiO (Liu et al., 2020, J. Phys.: Condens. Matter 32, 015502). In our tests it is 0.7 eV too wide in TiO₂, whose shell is empty, and in LiCoO₂, whose cobalt has no moment, it is 6.5 eV where HSE06 gives 4.2."]}, "notes": ["The DFT code calculated the crystal as relaxed in r²SCAN, with no atom moved, and made its orbitals self-consistent in the dielectric-dependent hybrid DD-RSH-CAM. Here its share of exact exchange falls from 100% at short range to 21.9% at long range, and the rest is PBE's. The share is half way down when two electrons are 0.33 Å apart.", "The share at long range is the inverse of the electronic permittivity, which by perturbation theory in r²SCAN is 4.57.", "Where a band edge is made of d levels whose shell isn't full, DD-RSH-CAM's gap can be far too wide: by 1 to 3 eV in the monoxides from MnO to NiO (Liu et al., 2020, J. Phys.: Condens. Matter 32, 015502). In our tests it is 0.7 eV too wide in TiO₂, whose shell is empty, and in LiCoO₂, whose cobalt has no moment, it is 6.5 eV where HSE06 gives 4.2."], "values": {"band_gap_by_DD-RSH-CAM_in_eV": 5.51, "excess_of_the_least_direct_gap_over_the_band_gap_by_DD-RSH-CAM_in_eV": 0.06, "electronic_permittivity_by_r²SCAN": 4.57, "inverse_range_of_the_screening_in_Å⁻¹": 1.45}, "structure": {"cell": {"a": 8.126}, "sites": [["Ba", "8c", 0.25, 0.25, 0.25], ["Zn", "4a", 0, 0, 0], ["W", "4b", 0.5, 0.5, 0.5], ["O", "24e", 0.2627, 0, 0]], "relaxed_in": "r²SCAN", "starting_structure": "a calculated one from the Materials Project"}, "notes_on_the_results": {"notes": ["The inverse range, μ = 1.45 Å⁻¹, is fitted to the screening, as calculated at 536 wavevectors in the random-phase approximation on r²SCAN's bands.", "Band gap in DD-RSH-CAM, with spin–orbit coupling: 5.51 eV, indirect, from Γ to X. The least direct gap is 5.57 eV, at X. Without the coupling the band gap is 5.53 eV."]}, "run_times": {"this_calculation": ["r²SCAN DFPT permittivity and Born charges with their ground state (10 atoms, 4×4×4 k-mesh, 4×4×4 k-mesh for the field's response in a reduced basis): 82 s on 4 vCPUs (AMD EPYC).", "RPA@r²SCAN dielectric matrix at one q-point with its ground state (10 atoms, 4 k-points, 1,204 empty bands, 150 eV screening cutoff): 8 s on 16 vCPUs (AMD EPYC).", "DD-RSH-CAM single point (10 atoms, 4×4×4 k-mesh): 8 s on 16 vCPUs (AMD EPYC).", "DD-RSH-CAM's screened stand-in single point with band energies (10 atoms, 4×4×4 k-mesh, bands at 1 k-point): 11 s on 16 vCPUs (AMD EPYC).", "r²SCAN+SOC single point with band energies (10 atoms, 4×4×4 k-mesh, with a search for the band edges over many further k-points): 22 s on 16 vCPUs (AMD EPYC).", "DD-RSH-CAM+SOC single point (10 atoms, 4×4×4 k-mesh): 2.9 min on 16 vCPUs (Intel Xeon).", "Together these used 64 vCPU-minutes."]}}